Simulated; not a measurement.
{"formula": "C12H8CoN10", "space_group": "C2/m", "property": "electronic permittivity and Born charges", "method": {"name": "HSE06 perturbation theory, with the ions held, on the structure from r²SCAN+rVV10, in its magnetic order", "program": "dft", "known_error": "In our tests of HSE06 on 15 magnetic insulators, beside four in which it gave no value or didn't finish, the electronic permittivity was typically 6% from the measured one, and no crystal's mean error was much over 10%, except in two compounds of Eu, whose values were 20 and 51% too high, but no tested crystal was molecular or hydrogen-bonded or was made of layers or chains."}, "notes": ["The indices and the reflectance, at normal incidence, hold well below the gap and above the vibrations, and the polarisability is by Clausius and Mossotti's relation. A single permittivity is a mean over directions, and the single index and the reflectance follow from the mean electronic permittivity. The principal indices are listed lowest first, and the birefringence is their spread.", "Tensors have x along a and y in the plane of a and b, and a Born tensor is that of the atom at its site's listed position, with a row for each direction of the field. An element's sites are numbered in the structure's order.", "The remaining notes are on the crystal's structure and ground state.", "Without a U, the gap in r²SCAN+rVV10 of a compound with moments on an open d shell can be several times too narrow.", "r²SCAN+rVV10 can choose the wrong magnetic order, or give one to a crystal that really has none."], "caution": "Some of these results are doubtful; see the notes after them.", "values": {"electronic_permittivity": 2.83, "refractive_index": 1.68, "principal_refractive_indices": [1.62, 1.713, 1.715], "birefringence": 0.095, "reflectance_below_the_gap": 0.065, "electronic_polarisability_Å3_per_formula_unit": 31.9, "electronic_permittivity_tensor": [[2.93, 0, 0.04], [0, 2.94, 0], [0.04, 0, 2.63]], "born_charges_e": [{"site": "Co", "mean": 1.18, "tensor": [[1.02, 0, 0.04], [0, 1.6, 0], [0.09, 0, 0.92]]}, {"site": "C1", "mean": 0.01, "tensor": [[-0.09, 0, 0.26], [0, 0.06, 0], [0.35, 0, 0.05]]}, {"site": "C2", "mean": -0.01, "tensor": [[0.02, 0, 0.03], [0, -0.07, 0], [-0.27, 0, 0.02]]}, {"site": "C3", "mean": 0.03, "tensor": [[-0.18, 0, 0.21], [0, 0.09, 0], [0.14, 0, 0.17]]}, {"site": "C4", "mean": -0.02, "tensor": [[0.06, 0, -0.25], [0, -0.01, 0], [0.03, 0, -0.12]]}, {"site": "C5", "mean": 1.28, "tensor": [[0.43, 0.58, 0.14], [0.7, 2.92, 1.09], [0.09, 0.74, 0.49]]}, {"site": "N1", "mean": 0.11, "tensor": [[0.33, 0, -0.28], [0, -0.04, 0], [0.04, 0, 0.05]]}, {"site": "N2", "mean": -0.39, "tensor": [[-0.33, 0, 0.08], [0, -0.32, 0], [-0.25, 0, -0.52]]}, {"site": "N3", "mean": -1.74, "tensor": [[-0.67, 0, -0.29], [0, -3.61, 0], [-0.28, 0, -0.95]]}, {"site": "N4", "mean": -0.93, "tensor": [[-0.5, -0.23, -0.03], [-0.35, -1.71, -0.3], [-0.04, -0.25, -0.57]]}, {"site": "H1", "mean": 0.21, "tensor": [[0.15, 0, -0.04], [0, 0.28, 0], [-0.01, 0, 0.2]]}, {"site": "H2", "mean": 0.2, "tensor": [[0.11, 0, -0.01], [0, 0.14, 0], [0.02, 0, 0.36]]}, {"site": "H3", "mean": 0.2, "tensor": [[0.16, 0, 0.13], [0, 0.11, 0], [0.15, 0, 0.32]]}, {"site": "H4", "mean": 0.11, "tensor": [[0.07, 0, -0.09], [0, 0.14, 0], [-0.04, 0, 0.13]]}]}, "structure": {"cell": {"a": 16.27, "b": 7.301, "c": 6.175, "beta": 106.2}, "sites": [["Co", "2a", 0, 0, 0], ["C", "4i", 0.1244, 0, 0.7566], ["C", "4i", 0.2054, 0, 0.7232], ["C", "4i", 0.2576, 0, 0.1212], ["C", "4i", 0.2747, 0, 0.9126], ["C", "8j", 0.0546, 0.3459, 0.3106], ["N", "4i", 0.1131, 0, 0.9631], ["N", "4i", 0.179, 0, 0.146], ["N", "4i", 0.4162, 0, 0.5935], ["N", "8j", 0.0332, 0.201, 0.2366], ["H", "4i", 0.0671, 0, 0.6174], ["H", "4i", 0.2106, 0, 0.5519], ["H", "4i", 0.3087, 0, 0.2777], ["H", "4i", 0.34, 0, 0.9028]], "relaxed_in": "r²SCAN+rVV10", "starting_structure": "a measured one from the Crystallography Open Database"}, "ground_state": {"method": "r²SCAN+rVV10", "program": "dft", "energy_above_hull_meV_per_atom": 331, "magnetic_order": "ferromagnetic"}, "notes_on_the_results": {"notes": ["Where the gap without exact exchange is narrow or closed, as it is here, HSE06's electronic permittivity can be far off.", "The structure's stability wasn't tested in HSE06. In r²SCAN+rVV10 a vibration at Γ is imaginary, at 158i cm⁻¹.", "The remaining notes are on the crystal's structure and ground state.", "Its volume ends 7% smaller than in the measured structure from which it began. The calculation leaves out thermal and zero-point expansion.", "An atom of Co has a shortest bond of 1.92 Å, against 2.11 in the starting structure. So it may have ended in a lower spin state than the real crystal's, and then the structure, moments and gap aren't the real one's."]}, "run_times": {"this_property": ["HSE06 single point (31 atoms, 24 k-points, spin-polarised): 2.1 min on 16 vCPUs (Intel Xeon).", "HSE06 DFPT permittivity and Born charges with their ground state (31 atoms, 24 k-points, further k-points of its own for the field's response, spin-polarised): 8.6 min on 32 vCPUs (Intel Xeon).", "Together these used 5.1 vCPU-hours."]}}